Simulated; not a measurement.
{"material": "RbAg5Se3", "space_group": "P4/nbm (125)", "method": "Plane-wave PAW DFT in our DFT code, on a perfect, fully ordered crystal, which may really be disordered, or stable only at another pressure or temperature. The main method, r²SCAN, relaxed it at 0 K within its space group, and searched its primitive cell for a lower electronic or magnetic state. Its Fermi surface is in r²SCAN, PBEsol, LAK (the meta-GGA of Lebeda, Aschebrock and Kümmel), HSE06 and r²SCAN with spin–orbit coupling, all from that structure and any moments, with no further search. Spin–orbit coupling is left out unless it's named. The interpolated bands were cut into sheets at a row of energies, for a thermal mean at 295 K, and Chambers's formula was summed over the electrons' semiclassical orbits on them, without magnetic breakdown. Except in any section on phonons, the scattering isn't calculated. Every state is assumed to have either the same mean free path λ or the same relaxation time, whose size then cancels from the weak-field Hall coefficient. The Hall tensors for assumed scattering in r²SCAN, PBEsol, LAK, HSE06 and r²SCAN with spin–orbit coupling, at 295 K, and any bands' parts of them, come instead from further runs, in which our own code summed the weak-field limit of Chambers's formula over the sheets' triangles, with no orbits. Those sheets were cut at the usual accuracy.", "definitions": "The Hall tensor R is that of E = (R B) × J, and is negative for electrons. Its mean is a third of its trace. The Hall density is 1/|eR|, from that mean, and counts the carriers only for a single round pocket. ρλ is the resistivity times an equal path, and its mean is that of the mean conductivity. The Hall mobility is the size of the mean R over the mean resistivity, so in an anisotropic metal it mixes directions. It's left out where the anisotropy is extreme, or puts it above the mobility for every choice of axes. The ballistic conductance is per area of the named plane. x lies along a, y in the plane of a and b, and z at right angles to both.", "tests": "Our tests, as shares of a Hall tensor's largest component (or of 0.5e-10 m³/C, if that is more), for assumed scattering: in the main method, finer meshes and sheets moved about 4,000 metals' tensors at 0 K by a median 0.3%, about one in 100 by over 10%, and the worst by 56%. Our own sum over the triangles stands in for the orbits where the usual sheets failed, where ρλ differs over tenfold between directions, or where the tensors at 0 and 295 K lie very far apart. In PBEsol, VASP with BoltzTraP2 repeated 131 cells of up to 8 atoms within a median 2.5% for equal paths and 5% for equal times, though a tenth were over about 20% off, and the worst 73%. The finer settings moved the mean transverse magnetoresistance at 100 T nm by a median 0.3% of itself and up to 20%, where it's over 0.001%. HSE06's k-mesh is twice as coarse as the others', and neither it nor the phonons' meshes were tested.", "lab_check": "Our Hall coefficients missed their lab check, which was fixed beforehand for equal paths. In 15 nonmagnetic compounds at room temperature, two of them silicides and none an aluminide, the main method's differed from the measured ones by a median 59%, with one sign wrong, and 5 of 14 elements' signs were wrong too. For equal times the compounds' differed by 57%, with no sign wrong. With the phonons' own scattering they differed by 39%, with no sign wrong, in the 14 that gave a value. Most of the measurements are of films or were read off figures, and three doubtful ones were left out. Other studies of three of our worst misses, which we looked for only afterwards, differ from those used by up to tenfold and lie nearer to ours, so these figures may overstate our errors up to twofold.", "doubts": ["Some of these results are doubtful; see the notes after them."], "with_the_phonons'_scattering": "Its phonons weren't calculated, so its stability is unchecked too.", "Hall_coefficient_at_295_K_for_assumed_scattering_1e-10_m3_C": {"r²SCAN": {"equal_mean_free_paths": {"field along a": -175.0, "field along c": 28.6, "mean": -107.0}, "equal_relaxation_times": {"field along a": -811.0, "field along c": -600.0, "mean": -741.0}}, "PBEsol": {"equal_mean_free_paths": {"field along a": 37.7, "field along c": 32.6, "mean": 36.0}, "equal_relaxation_times": {"field along a": -163.0, "field along c": -115.0, "mean": -147.0}}, "LAK": {"equal_mean_free_paths": {"field along a": -1890.0, "field along c": -829.0, "mean": -1540.0}, "equal_relaxation_times": {"field along a": -4120.0, "field along c": -3430.0, "mean": -3890.0}}, "HSE06": {"equal_mean_free_paths": {"field along a": -4870.0, "field along c": -2340.0, "mean": -4030.0}, "equal_relaxation_times": {"field along a": -8980.0, "field along c": -7580.0, "mean": -8510.0}}, "r²SCAN with spin–orbit coupling": {"equal_mean_free_paths": {"field along a": -219.0, "field along c": 8.62, "mean": -143.0}, "equal_relaxation_times": {"field along a": -904.0, "field along c": -664.0, "mean": -824.0}}}, "its_mean_for_equal_paths": {"sign": "The methods disagree on its sign.", "range_across_methods_1e-10_m3_C": 4070.0, "as_percent_of_their_mean_size": 350.0, "equal_times_give_the_opposite_sign_in": ["PBEsol"]}, "from_that_mean": {"r²SCAN": {"sign": "as of electrons", "Hall_density_1e22_per_cm3": 0.0584, "Hall_density_per_atom": 0.0134, "Hall_mobility_for_each_nm_of_path_cm2_V_s": 2.35}, "LAK": {"sign": "as of electrons", "Hall_density_1e22_per_cm3": 0.00406, "Hall_density_per_atom": 0.00093, "Hall_mobility_for_each_nm_of_path_cm2_V_s": 9.91}, "HSE06": {"sign": "as of electrons", "Hall_density_1e22_per_cm3": 0.00155, "Hall_density_per_atom": 0.000355, "Hall_mobility_for_each_nm_of_path_cm2_V_s": 14.7}, "r²SCAN with spin–orbit coupling": {"sign": "as of electrons", "Hall_density_1e22_per_cm3": 0.0437, "Hall_density_per_atom": 0.01, "Hall_mobility_for_each_nm_of_path_cm2_V_s": 2.79}}, "by_band_in_r²SCAN_for_equal_paths": {"about": "The bands near the Fermi level, upwards in energy, but for those with next to no part. Two that a screw axis sticks together on a face of the zone count as one.", "bands": [{"percent_of_the_conductivity": 0.0, "part_of_the_mean_Hall_coefficient_1e-10_m3_C": 0.006}, {"percent_of_the_conductivity": 0.0, "part_of_the_mean_Hall_coefficient_1e-10_m3_C": 0.008}, {"percent_of_the_conductivity": 0.0, "part_of_the_mean_Hall_coefficient_1e-10_m3_C": 0.047}, {"percent_of_the_conductivity": 0.0, "part_of_the_mean_Hall_coefficient_1e-10_m3_C": 0.162}, {"percent_of_the_conductivity": 4.7, "part_of_the_mean_Hall_coefficient_1e-10_m3_C": 44.3}, {"percent_of_the_conductivity": 45.5, "part_of_the_mean_Hall_coefficient_1e-10_m3_C": 190.0}, {"percent_of_the_conductivity": 49.7, "part_of_the_mean_Hall_coefficient_1e-10_m3_C": -342.0}]}, "magnetoresistance": {"about": "The rise of the resistivity in a field, in % and to no finer than 0.001, for equal paths. It depends only on the field times the path. A mean is over fields and currents along x, y and z. These values have no lab check.", "transverse_mean": {"r²SCAN": {"100 T nm": 2.9, "1000 T nm": 120.0}, "PBEsol": {"100 T nm": 2.8, "1000 T nm": 99.0}, "LAK": {"100 T nm": 3.7, "1000 T nm": 180.0}, "HSE06": {"100 T nm": 4.6, "1000 T nm": 240.0}, "r²SCAN with spin–orbit coupling": {"100 T nm": 3.0, "1000 T nm": 120.0}}, "longitudinal_mean": {"r²SCAN": {"100 T nm": 0.87, "1000 T nm": 13.0}, "PBEsol": {"100 T nm": 1.1, "1000 T nm": 18.0}, "LAK": {"100 T nm": 0.58, "1000 T nm": 8.7}, "HSE06": {"100 T nm": 0.51, "1000 T nm": 8.0}, "r²SCAN with spin–orbit coupling": {"100 T nm": 0.78, "1000 T nm": 12.0}}, "in_r²SCAN_at_100_T_nm": {"field along x": {"current along x": 0.94, "current along y": 1.9, "current along z": 2.2}, "field along y": {"current along x": 1.9, "current along y": 0.94, "current along z": 2.2}, "field along z": {"current along x": 4.5, "current along y": 4.5, "current along z": 0.73}}}, "Fermi_surface": {"r²SCAN": {"rho_lambda_1e-16_ohm_m2": {"along a": 375.0, "along c": 791.0, "mean": 455.0}, "mean_speed_1e5_m_s": 3.24, "ballistic_conductance_1e15_S_m2": {"(001)": 0.0113, "(100)": 0.0186, "(110)": 0.0182, "(101)": 0.0175, "(111)": 0.0176}}, "PBEsol": {"rho_lambda_1e-16_ohm_m2": {"along a": 119.0, "along c": 453.0, "mean": 158.0}, "mean_speed_1e5_m_s": 2.8, "ballistic_conductance_1e15_S_m2": {"(001)": 0.0252, "(100)": 0.0567, "(110)": 0.0557, "(101)": 0.0518, "(111)": 0.0528}}, "LAK": {"rho_lambda_1e-16_ohm_m2": {"along a": 1370.0, "along c": 2120.0, "mean": 1550.0}, "mean_speed_1e5_m_s": 3.56, "ballistic_conductance_1e15_S_m2": {"(001)": 0.00385, "(100)": 0.00526, "(110)": 0.00512, "(101)": 0.00505, "(111)": 0.00501}}, "HSE06": {"rho_lambda_1e-16_ohm_m2": {"along a": 2410.0, "along c": 3780.0, "mean": 2740.0}, "mean_speed_1e5_m_s": 3.87, "ballistic_conductance_1e15_S_m2": {"(001)": 0.00217, "(100)": 0.00299, "(110)": 0.0029, "(101)": 0.00286, "(111)": 0.00284}}, "r²SCAN with spin–orbit coupling": {"rho_lambda_1e-16_ohm_m2": {"along a": 423.0, "along c": 882.0, "mean": 512.0}, "mean_speed_1e5_m_s": 2.98, "ballistic_conductance_1e15_S_m2": {"(001)": 0.0102, "(100)": 0.0166, "(110)": 0.0162, "(101)": 0.0155, "(111)": 0.0156}}}, "at_0_K": {"Hall_coefficient_1e-10_m3_C": {"r²SCAN": {"equal_mean_free_paths": {"field along a": 464.0, "field along c": 649.0, "mean": 525.0}, "equal_relaxation_times": {"field along a": -1170.0, "field along c": -862.0, "mean": -1070.0}}, "PBEsol": {"equal_mean_free_paths": {"field along a": 117.0, "field along c": 98.0, "mean": 111.0}, "equal_relaxation_times": {"field along a": -165.0, "field along c": -102.0, "mean": -144.0}}, "LAK": {"equal_mean_free_paths": {"field along a": 2800.0, "field along c": 2270.0, "mean": 2620.0}, "equal_relaxation_times": {"field along a": -16400.0, "field along c": -14900.0, "mean": -15900.0}}, "HSE06": {"equal_mean_free_paths": {"field along a": 29100.0, "field along c": 91500.0, "mean": 49900.0}, "equal_relaxation_times": {"field along a": -205000.0, "field along c": -181000.0, "mean": -197000.0}}, "r²SCAN with spin–orbit coupling": {"equal_mean_free_paths": {"field along a": 639.0, "field along c": 828.0, "mean": 702.0}, "equal_relaxation_times": {"field along a": -1480.0, "field along c": -1030.0, "mean": -1330.0}}}, "largest_change_of_a_component_with_finer_meshes_and_sheets_in_r²SCAN": {"equal_mean_free_paths": {"1e-10_m3_C": 2.7, "percent_of_the_largest_component": 0.4}, "equal_relaxation_times": {"1e-10_m3_C": 5.0, "percent_of_the_largest_component": 0.4}}}, "copper_calculated_likewise": {"Hall_coefficient_at_295_K_1e-10_m3_C": {"with_the_phonons'_scattering": {"r²SCAN": -0.399, "PBEsol": -0.389, "RPBE": -0.477}, "equal_mean_free_paths": {"r²SCAN": -0.357, "PBEsol": -0.358, "LAK": -0.35, "HSE06": -0.375}, "equal_relaxation_times": {"r²SCAN": -0.452, "PBEsol": -0.453, "LAK": -0.444, "HSE06": -0.472}}, "transverse_magnetoresistance_at_100_T_nm_percent": {"r²SCAN": 0.027, "PBEsol": 0.027, "LAK": 0.027, "HSE06": 0.028}}, "structure_in_r²SCAN": {"conventional_cell": {"lengths_A": [6.0018, 6.0018, 11.455], "angles_deg": [90.0, 90.0, 90.0]}, "primitive_vectors_A": [[6.0018, 0.0, 0.0], [0.0, 6.0018, 0.0], [0.0, 0.0, 11.455]], "fractional_sites": [["Rb", 0.5, 0.0, 0.0], ["Rb", 0.0, 0.5, 0.0], ["Ag", 0.0, 0.0, 0.5], ["Ag", 0.5, 0.5, 0.5], ["Ag", 0.8051, 0.6949, 0.311], ["Ag", 0.1949, 0.3051, 0.311], ["Ag", 0.3051, 0.8051, 0.311], ["Ag", 0.6949, 0.1949, 0.311], ["Ag", 0.1949, 0.6949, 0.689], ["Ag", 0.8051, 0.3051, 0.689], ["Ag", 0.6949, 0.8051, 0.689], ["Ag", 0.3051, 0.1949, 0.689], ["Se", 0.5, 0.0, 0.5], ["Se", 0.0, 0.5, 0.5], ["Se", 0.0, 0.0, 0.1757], ["Se", 0.0, 0.0, 0.8243], ["Se", 0.5, 0.5, 0.8243], ["Se", 0.5, 0.5, 0.1757]]}, "notes_on_the_results": {"doubts": ["In r²SCAN, PBEsol, LAK, HSE06 and r²SCAN with spin–orbit coupling its Fermi surface is small, so a slight shift of its bands or slight doping could change these values greatly.", "For a field along at least one axis, the Hall coefficient's sign depends on the scattering.", "In r²SCAN its bands' parts of the mean Hall coefficient for equal paths nearly cancel, so unequal scattering could change even its sign.", "In r²SCAN its ρλ differs 2.1-fold between directions, so a polycrystal's Hall coefficient can lie far from this mean."]}, "run_times": ["r²SCAN relaxation of the crystal, with a search for lower electronic states, in our DFT code (18 atoms): 211 s on 32 vCPUs (Intel Xeon).", "r²SCAN Fermi sheets at 295 K, with their orbits in a magnetic field, in our DFT code (18 atoms): 186 s on 16 vCPUs (Intel Xeon).", "r²SCAN Fermi sheets at 0 K, with their orbits in a magnetic field, in our DFT code, 2 runs (18 atoms): 54 to 115 s each on 16 vCPUs (Intel Xeon).", "PBEsol Fermi sheets at 295 K, with their orbits in a magnetic field, in our DFT code (18 atoms): 144 s on 16 vCPUs (Intel Xeon).", "PBEsol Fermi sheets at 0 K, with their orbits in a magnetic field, in our DFT code (18 atoms): 40 s on 16 vCPUs (AMD EPYC).", "LAK Fermi sheets at 295 K, with their orbits in a magnetic field, in our DFT code (18 atoms): 48 s on 16 vCPUs (AMD EPYC).", "LAK Fermi sheets at 0 K, with their orbits in a magnetic field, in our DFT code (18 atoms): 111 s on 16 vCPUs (Intel Xeon).", "HSE06 Fermi sheets at 295 K, with their orbits in a magnetic field, in our DFT code (18 atoms): 387 s on 16 vCPUs (Intel Xeon).", "HSE06 Fermi sheets at 0 K, with their orbits in a magnetic field, in our DFT code (18 atoms): 308 s on 16 vCPUs (AMD EPYC 9755).", "r²SCAN with spin–orbit coupling Fermi sheets at 295 K, with their orbits in a magnetic field, in our DFT code (18 atoms): 642 s on 16 vCPUs (Intel Xeon).", "r²SCAN with spin–orbit coupling Fermi sheets at 0 K, with their orbits in a magnetic field, in our DFT code (18 atoms): 165 s on 16 vCPUs (AMD EPYC).", "r²SCAN Fermi sheets at 295 K, for the sum over their triangles, in our DFT code (18 atoms): 152 s on 16 vCPUs (Intel Xeon).", "PBEsol Fermi sheets at 295 K, for the sum over their triangles, in our DFT code (18 atoms): 238 s on 16 vCPUs (AMD EPYC).", "LAK Fermi sheets at 295 K, for the sum over their triangles, in our DFT code (18 atoms): 227 s on 16 vCPUs (Intel Xeon).", "HSE06 Fermi sheets at 295 K, for the sum over their triangles, in our DFT code (18 atoms): 651 s on 16 vCPUs (Intel Xeon).", "r²SCAN with spin–orbit coupling Fermi sheets at 295 K, for the sum over their triangles, in our DFT code (18 atoms): 597 s on 16 vCPUs (Intel Xeon)."]}